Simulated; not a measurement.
{"formula": "NiGeP3", "space_group": "Cc", "property": "electric field gradients and quadrupole couplings", "method": {"name": "r²SCAN", "program": "our DFT code", "known_error": "In our tests on 74 crystals, 83 quadrupole couplings of various elements lay typically 10% from the measured ones, and within 25% four times in five, though small ones can be far off."}, "notes": ["The gradients are for atoms at rest. Vzz is the tensor's principal value of largest size. A coupling is the size of eQVzz/h, for the isotope's tabulated quadrupole moment Q (Stone, IAEA, INDC(NDS)-0833, 2021). A site's number counts its element's sites in the structure's order.", "The gradient at Ni is less sure than the known error says. In our repeats of gradients over 0.3 × 10²¹ V/m² that passed our other checks, our DFT code's and VASP's sizes differed by over a quarter at 17 of 48 sites of Ni and 12 of 44 of Ir, against 4% of all others."], "caution": "Some of these results are doubtful; see the notes after them.", "structure": {"cell": {"a": 5.28, "b": 10.638, "c": 6.133, "beta": 111.85}, "sites": [["Ni", "4a", 0, 0.0915, 0], ["Ge", "4a", 0.2243, 0.4352, 0.0814], ["P", "4a", 0.2156, 0.2622, 0.5476], ["P", "4a", 0.2358, 0.0702, 0.4056], ["P", "4a", 0.2644, 0.2325, 0.9191]], "relaxed_in": "r²SCAN", "starting_structure": "a calculated one from the Alexandria database"}, "values": {"sites": {"Ni": {"Vzz_1e21_V_per_m2": 1.98, "asymmetry": 0.58, "isotope": "61Ni", "quadrupole_coupling_size_MHz": 7.78, "highest_NQR_line_MHz": 4.1}, "Ge": {"Vzz_1e21_V_per_m2": 6.78, "asymmetry": 0.23, "Vzz_axis": "at 85° to its shortest bond (to Ni)", "isotope": "73Ge", "quadrupole_coupling_size_MHz": 32.1, "highest_NQR_line_MHz": 5.33}, "P1": {"Vzz_1e21_V_per_m2": -4.55, "asymmetry": 0.16}, "P2": {"Vzz_1e21_V_per_m2": 5.69, "asymmetry": 0.71}, "P3": {"Vzz_1e21_V_per_m2": -6.06, "asymmetry": 0.62}}}, "ground_state": {"method": "r²SCAN", "program": "our DFT code", "energy_above_hull_meV_per_atom": 56, "magnetic_order": "none"}, "notes_on_the_results": {"notes": ["By Löwdin's projections, Ge's p orbital along the axis of Vzz holds 0.75 electrons, and the two across it 0.92 each on average. These counts move charge from anions to cations, so they compare only between sites with like neighbours, and to about 0.03 electron. In our tests an imbalance of under 0.2 electron followed the gradient poorly.", "At Ni, P1, P2 and P3, a coarser mesh of k-points may change the gradient by up to a quarter, or by 0.04 × 10²¹ V/m² where it is small."]}, "run_times": {"this_property": ["Our DFT code, r²SCAN single point with electric field gradients, 2 runs (10 atoms): 25 s (1,280 k-points) and 56 s (2,916 k-points) on 16 vCPUs (AMD EPYC).", "Our DFT code, r²SCAN single point (10 atoms, 640 k-points): 19 s on 16 vCPUs (AMD EPYC).", "Together these used 27 vCPU-minutes."]}}